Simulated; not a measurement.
{"formula": "NaPb2NpBr8", "space_group": "P2/m", "property": "magnetic ordering temperature, exchange couplings and magnons", "method": {"name": "r²SCAN+U (U = 1 eV on Np) fit to collinear orders' energies, with a classical Monte Carlo", "program": "The DFT code and UppASD 6.0.2", "known_error": "Our tests had too few crystals with such spins to give its error."}, "notes": ["These values belong to the calculated collinear order, which may well not be the real one, and another order would have others.", "The couplings are from the energies of collinear orders, with the relaxed crystal held. 12 runs were made, in cells of up to 24 atoms. The k-meshes have 12 points.", "The Curie–Weiss temperature is much rougher than an ordering temperature, and can have the wrong sign where couplings compete.", "With the same couplings, quantum spins S would have mean-field and Curie–Weiss temperatures (S + 1)/S times as large as these classical ones.", "With a U the couplings and magnons may still be too strong. Classical spins order too low, which can hide that in the temperature.", "The remaining notes are on the crystal's structure and ground state.", "The ground state's moments on neptunium are the spins alone, without the orbital moments that spin–orbit coupling brings. The real moments on neptunium, and their order, may be quite different, or they may vanish.", "With spin–orbit coupling a gap in r²SCAN+U is usually too narrow, so it needn't be nearer the real one than the gap without.", "r²SCAN+U can choose the wrong magnetic order, or give one to a crystal that really has none."], "caution": "Some of these results are doubtful; see the notes after them.", "structure": {"cell": {"a": 6.838, "b": 8.895, "c": 7.107, "beta": 90.44}, "sites": [["Na", "1a", 0, 0, 0], ["Pb", "2l", 0.5, 0.2402, 0.5], ["Np", "1b", 0, 0.5, 0], ["Br", "2m", 0.2554, 0, 0.6571], ["Br", "2n", 0.2415, 0.5, 0.6635], ["Br", "4o", 0.2413, 0.2569, 0.1483]], "relaxed_in": "r²SCAN+U (U = 1 eV on Np)", "starting_structure": "a calculated one from the Alexandria database"}, "values": {"curie_temperature_K": null}, "ground_state": {"method": "r²SCAN+U", "program": "dft", "energy_above_hull_meV_per_atom": 32, "magnetic_order": "ferromagnetic", "kind_of_order_is_decided_in_this_method": false}, "notes_on_the_results": {"notes": ["The fit is too poor for any of the figures below to be given as a value. Such a misfit comes from couplings of more than two spins, from orbitals that are filled differently in different orders, or from longer couplings than could be fitted.", "They are fitted to E = −Σ J e·e over pairs of unit vectors, so a positive J favours parallel spins. There are 3 couplings, out to 8.9 Å, which take in those of longer bonds. Of the couplings, 2 are too small to tell from none, and taken as none. The fit misses the energies by 0.06 meV per spin, where those energies span 0.17 meV per spin. The spins are Np 4.0 μB, by the orders' net moments. Spin–orbit coupling is left out, and the functional describes the f moments of Np badly, so what follows may be far from the truth.", "The chief couplings in meV, each with the first atom's number of such neighbours: Np–Np +0.04 (2 at 6.84 Å).", "All of one atom's couplings add up to: Np +0.09 meV.", "In the model this order is stable against every small turn, so no spiral, canting or other order lies lower.", "In a classical Monte Carlo (UppASD) it orders at 0.01 K, against 0.33 K in mean field. Its couplings of over a twentieth of the strongest join the spins only into chains. The Monte Carlo's figure then rests on what little holds the order together, and on the shape of the sample that was simulated, so it isn't given as a value. Whether and where the real crystal orders would also depend on quantum fluctuations and on the anisotropy, which is left out. The Curie–Weiss temperature is +0.33 K for these classical spins.", "Magnons, by UppASD's linear spin-wave theory without anisotropy: their band is 0.09 meV wide, and some spins twist almost freely, at least in one direction, so no stiffness is given for the long waves.", "The remaining notes are on the crystal's structure and ground state.", "The magnetic order is undecided, since the lowest states are too close to rank with confidence."]}, "run_times": {"this_property": ["r²SCAN+U single point, 12 runs (24 atoms, 12 k-points, spin-polarised): 18 to 49 s each on 16 vCPUs, summing to 7.5 min.", "UppASD, classical Heisenberg Monte Carlo temperature scan with the model's ground state and spin waves (1 spin and 1 coupling per cell, supercells of some thousands of spins): 17 s on 16 vCPUs (Intel Xeon).", "Together these used 2.1 vCPU-hours."]}}